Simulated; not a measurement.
{"formula": "SrCaSe2", "space_group": "P4/nmm", "property": "point defect", "of": {"defect": "La on Sr's site"}, "method": {"name": "HSE06 supercell at one k-point, with the atoms held where r²SCAN+rVV10 left them after a search in PBEsol, and corrected for its size", "program": "VASP 6.6.1, with our DFT code for the band gap and the permittivities, and pydefect 0.10.1 for the correction"}, "notes": ["Charges from +1 to −3 were calculated, in a supercell of 48 atoms whose images lie 9.6 Å apart. There, at one mean-value k-point, away from Γ, VASP relaxed 18 defect structures with PBEsol, and then, with r²SCAN+rVV10, the best at each charge that the defect held. A relaxation stops, often at its first step in the second functional, once it is predicted to gain under 4 meV more in the first or 8 meV in the second, and that gain is counted. One that runs out of steps may have up to 50 meV left. The size correction (after Kumagai and Oba) uses a static permittivity of 10.7 to 11.3 by axis.", "Only the nearest neighbours are listed, so longer bonds may be left out.", "The remaining notes are on the crystal's structure and ground state.", "The gap in r²SCAN+rVV10 is typically 20 to 30% too narrow, by our tests."], "caution": "Some of these results are doubtful; see the notes after them.", "values": {"host_band_gap_eV": 2.99, "stable_charges": null, "transition_levels": [{"charges": "+1/0", "above_valence_band_eV": null, "below_conduction_band_eV": null}]}, "structure": {"origin_choice": 2, "cell": {"a": 4.31, "c": 12.135}, "sites": [["Sr", "2c", 0.25, 0.25, 0.1284], ["Ca", "2c", 0.25, 0.25, 0.6216], ["Se", "2c", 0.25, 0.25, 0.3809], ["Se", "2c", 0.25, 0.25, 0.8688]], "relaxed_in": "r²SCAN+rVV10", "starting_structure": "a calculated one from the Open Quantum Materials Database"}, "ground_state": {"method": "r²SCAN+rVV10", "program": "our DFT code", "energy_above_hull_meV_per_atom": 20, "magnetic_order": "none"}, "notes_on_the_results": {"notes": ["VASP then ran HSE06 on three of the defect's structures and on the perfect cell, with the atoms held. Those are the states that were stable in r²SCAN or might become so, with any other spin that lay lowest in PBEsol but that neither of the two could hold, and the hybrid hasn't tested any other charge. The valence-band top is the perfect cell's highest level, moved by r²SCAN's step from its k-point to the true top, and the gap of 3.0 eV is HSE06's by our DFT code.", "The study in r²SCAN has these doubts. At a charge of 0 the electron settles on La, whose empty 4f levels r²SCAN puts too low, so that charge's energy and levels aren't settled. The hybrid ran only on its structures, so a level beside a charge of 0 isn't settled here either.", "As the Fermi level rises through the gap, the defect's charge seems to go from +1 to 0. (+1/0) isn't settled: at a charge of 0, the study in r²SCAN, with self-interaction taken out, traps its electron, and the hybrid binds it less than that study does, and by under 0.6 eV if at all, on a structure from that study. It isn't known whether the defect can turn negative.", "Counting from the valence-band top, the study from r²SCAN+rVV10's energies, in the same gap, has (+1/0) at 2.65 eV. That study's energy at a charge of 0 isn't plain r²SCAN's, whose self-interaction tends to spread a carrier. The trapped electron's energy is taken from its orbital, as calculated in the same structure without that carrier. Not all of that study's levels are settled.", "At a charge of +1, it has 6 Se at 2.98 to 3.05 Å, where Sr had 6 Se at 3.05 to 3.15 Å.", "With self-interaction taken out, the study in r²SCAN traps an electron 0.35 eV from the conduction-band bottom, at a charge of 0. Methods can differ by half an eV or more on such a carrier, even on one structure.", "Where La has a partly filled d or f shell, its levels are less sure, since its structures and spins come from semilocal functionals, and a hybrid too can misplace such a shell. At a charge of −1 the extra electrons spread widely from each of the search's usual starting structures that settled in PBEsol, whose conduction band lies too low. So four distorted starting structures were relaxed again at a k-point where that band lies 0.38 eV higher. None gave a settled structure with those electrons localised in the gap. A DX centre isn't ruled out.", "These further numbers aren't settled. A state at a charge of 0 isn't counted, since a carrier is bound less than in r²SCAN with its self-interaction taken out. If it is counted, then by HSE06's own states, at +1 and 0, (+1/0) lies 0.10 eV below the conduction-band bottom.", "No starting structure put a second electron into the first one's distortion, so a state with two may lie lower than any here, which would deepen its level or add one.", "HSE06 often makes so wide a gap too narrow, by a few tenths of an eV or, in the widest, by over 2 eV, so levels may lie further from one edge or both than is given, and one just inside the true gap may be missed.", "The remaining notes are on the crystal's structure and ground state.", "Another structure of this formula, one from Alexandria in space group R-3m, lies 10 meV per atom below the crystal."], "on_the_method": {"known_error": "Twenty donors' levels were 0.13 eV from measured ones on average, but the eight deeper than 0.1 eV were 0.3 off and the worst 1.2."}}, "run_times": {"this_property": ["Our DFT code, r²SCAN single point, 2 runs (8 atoms): 6 s (50 k-points) and 8 s (243 k-points) on 4 vCPUs (AMD EPYC).", "Our DFT code, r²SCAN single point with band energies, 4 runs (8 atoms): from 6 s (50 k-points, bands at 5 k-points) to 13 s (50 k-points, bands at 40 k-points) on 4 vCPUs (AMD EPYC), summing to 35 s.", "Our DFT code, HSE06 single point with band energies (8 atoms, 50 k-points, bands at 2 k-points): 43 s on 16 vCPUs (AMD EPYC).", "Our DFT code, r²SCAN DFPT Γ-point phonons, permittivity and Born charges with their ground state (8 atoms, 100 k-points, further k-points of its own for the field's response): 31 s on 16 vCPUs (AMD EPYC).", "pydefect, finite-size charge corrections, 25 runs: 2 to 3 s each on 4 vCPUs (AMD EPYC), summing to 59 s.", "Its runs, timed or not, include those on the perfect crystal, and the semilocal search for the defect's structures."]}}